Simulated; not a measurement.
{"formula": "Ni6CuAl5", "space_group": "Immm", "property": "Bader charges", "method": {"name": "r²SCAN, with Bader's analysis of the density", "program": "our DFT code", "known_error": "In our tests on over 100 crystals, our DFT code's and VASP's mean charges of an element differed by 0.01 e in the median, and by about 0.3 e at most, in perchlorates, where our DFT code's match a calculation with all the electrons."}, "notes": ["Sites are numbered by element in the order of the structure's list, and are given only where an element's atoms differ by 0.05 e or more.", "A Bader charge is not an oxidation state: in a salt it's usually smaller, and in an alloy it also counts how the atoms share the space.", "Our own script averages the atoms' charges, and gives any maximum of the density on a bond between two like atoms of a non-metal or metalloid to those atoms.", "Electrons between the atoms, as in an electride, count as an atom's unless the density has a maximum there."], "values": {"mean_charges_e": {"Ni": -1.56, "Cu": -0.12, "Al": 1.9}, "charges_of_unlike_sites_e": {"Ni1": -1.46, "Ni2": -1.62}, "mean_basin_volumes_Å3": {"Ni": 16.5, "Cu": 11.7, "Al": 5.6}}, "structure": {"cell": {"a": 4.003, "b": 5.773, "c": 12.025}, "sites": [["Ni", "4g", 0, 0.2574, 0], ["Ni", "8l", 0, 0.2466, 0.3314], ["Cu", "2b", 0, 0.5, 0.5], ["Al", "2c", 0.5, 0.5, 0], ["Al", "4i", 0, 0, 0.162], ["Al", "4j", 0.5, 0, 0.3322]], "relaxed_in": "r²SCAN", "starting_structure": "a calculated one from the Alexandria database"}, "ground_state": {"method": "r²SCAN", "program": "our DFT code", "energy_above_hull_meV_per_atom": 7, "magnetic_order": "none"}, "run_times": {"this_property": ["Our DFT code, r²SCAN single point with Bader charges (12 atoms, 576 k-points): 49 s on 4 vCPUs (AMD EPYC)."]}}